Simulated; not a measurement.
{"formula": "Ca7CuPt2O12", "space_group": "C2", "property": "dielectric response", "method": {"name": "r²SCAN finite displacements for the vibrations and the Born charges, by forces and Berry phases, and HSE06 perturbation theory for the electronic permittivity, at 0 K, in its magnetic order", "program": "dft", "known_error": "In our tests of this method on magnetic insulators in which HSE06 gave a value, most of them with a U, the electronic permittivity was typically 5% from the measured one (12 crystals, whose mean errors reached 10%), and the static one typically 7% (15, many measured at room temperature, whose mean errors reached 21%)."}, "notes": ["Perturbation theory here doesn't take r²SCAN with spin, so the electronic permittivity is HSE06's, on the same structure.", "The indices and the reflectance, at normal incidence, hold well below the gap and above the vibrations, and the polarisability is by Clausius and Mossotti's relation. A single permittivity is a mean over directions, and the single index and the reflectance follow from the mean electronic permittivity. The principal indices are listed lowest first, and the birefringence is their spread.", "Tensors have x along a and y in the plane of a and b, and a Born tensor is that of the atom at its site's listed position, with a row for each direction of the field. An element's sites are numbered in the structure's order.", "The listed frequencies are harmonic, at Γ and transverse, with each degenerate set given once. Stability away from Γ wasn't calculated.", "The static permittivity is for a cell that keeps its shape, so it leaves out any part from a piezoelectric strain.", "The values leave out spin–orbit coupling.", "The remaining notes are on the crystal's structure and ground state.", "r²SCAN binds monovalent Cu in oxides too weakly against divalent Cu and the metal, by about 0.1 eV for each Cu atom in our test against measurement. So it makes Cu₂O unstable against CuO and Cu, though the real one is stable.", "r²SCAN can choose the wrong magnetic order, or give one to a crystal that really has none."], "caution": "Some of these results are doubtful; see the notes after them.", "structure": {"cell": {"a": 9.145, "b": 9.311, "c": 6.487, "beta": 91.1}, "sites": [["Ca", "2a", 0, 0, 0], ["Ca", "2a", 0, 0.3582, 0], ["Ca", "2b", 0, 0.2104, 0.5], ["Ca", "4c", 0.1808, 0.6836, 0.1341], ["Ca", "4c", 0.1867, 0.5415, 0.6322], ["Cu", "2b", 0, 0.8036, 0.5], ["Pt", "4c", 0.246, 0.8693, 0.75], ["O", "4c", 0.0641, 0.4741, 0.3034], ["O", "4c", 0.0557, 0.7645, 0.793], ["O", "4c", 0.1359, 0.0518, 0.6868], ["O", "4c", 0.1372, 0.1878, 0.1822], ["O", "4c", 0.2131, 0.8038, 0.456], ["O", "4c", 0.2375, 0.4274, 0.9505]], "relaxed_in": "r²SCAN", "starting_structure": "a measured one from the Crystallography Open Database"}, "values": {"static_permittivity": 14.2, "electronic_permittivity": 4.13, "ionic_permittivity": 10.1, "refractive_index": 2.03, "principal_refractive_indices": [1.98, 2.003, 2.114], "birefringence": 0.134, "reflectance_below_the_gap": 0.116, "electronic_polarisability_Å3_per_formula_unit": 33.7, "static_permittivity_tensor": [[14.6, 0, -0.8], [0, 14.1, 0], [-0.8, 0, 13.8]], "electronic_permittivity_tensor": [[4.28, 0, 0.26], [0, 4.01, 0], [0.26, 0, 4.11]], "born_charges_e": [{"site": "Ca1", "mean": 2.59, "tensor": [[2.83, 0, -0.31], [0, 2.47, 0], [-0.47, 0, 2.47]]}, {"site": "Ca2", "mean": 2.36, "tensor": [[3.14, 0, 0.98], [0, 1.63, 0], [1.03, 0, 2.32]]}, {"site": "Ca3", "mean": 2.67, "tensor": [[3.05, 0, -0.11], [0, 2.53, 0], [-0.2, 0, 2.44]]}, {"site": "Ca4", "mean": 2.61, "tensor": [[2.19, -0.33, -0.2], [-0.36, 2.83, -0.32], [-0.19, -0.29, 2.81]]}, {"site": "Ca5", "mean": 2.62, "tensor": [[2.37, -0.18, -0.05], [0.13, 2.75, 0.26], [0.03, 0.12, 2.73]]}, {"site": "Cu", "mean": 1.6, "tensor": [[2.26, 0, 0.66], [0, 0.7, 0], [0.7, 0, 1.84]]}, {"site": "Pt", "mean": 2.18, "tensor": [[2.32, 0.11, 0.43], [0.05, 2.16, 0.04], [0.46, 0.25, 2.05]]}, {"site": "O1", "mean": -2.01, "tensor": [[-2.73, 0.57, 0.14], [0.54, -1.76, -0.13], [-0.02, -0.17, -1.54]]}, {"site": "O2", "mean": -1.99, "tensor": [[-2.5, -0.7, 0.03], [-0.65, -1.53, 0.16], [0.04, 0.19, -1.93]]}, {"site": "O3", "mean": -2.05, "tensor": [[-1.9, 0.55, -0.24], [0.69, -2.63, 0.31], [-0.19, 0.35, -1.61]]}, {"site": "O4", "mean": -2.03, "tensor": [[-1.96, -0.58, -0.28], [-0.68, -2.48, -0.25], [-0.26, -0.3, -1.66]]}, {"site": "O5", "mean": -1.92, "tensor": [[-1.81, -0.25, -0.09], [-0.03, -1.39, -0.49], [-0.18, -0.54, -2.57]]}, {"site": "O6", "mean": -2.02, "tensor": [[-1.64, 0.17, -0.36], [-0.02, -1.61, 0.46], [-0.22, 0.44, -2.81]]}], "infrared_active_frequencies_cm-1": [104, 109, 115, 128, 137, 143, 147, 149, 158, 158, 161, 167, 172, 181, 181, 190, 199, 200, 204, 217, 218, 228, 230, 235, 250, 258, 260, 265, 272, 275, 281, 286, 302, 308, 316, 316, 316, 331, 338, 350, 360, 367, 381, 384, 385, 414, 415, 425, 439, 456, 492, 521, 528, 532, 563, 572, 579, 610, 615, 627, 629, 634, 645], "permittivity_that_each_adds": [0.27, 0.03, 0.48, 0.0, 0.74, 1.14, 0.0, 0.31, 0.57, 0.0, 0.01, 0.03, 0.52, 0.06, 0.08, 0.21, 0.04, 0.19, 0.98, 0.05, 0.93, 0.03, 0.0, 0.05, 0.06, 0.21, 0.0, 0.03, 0.03, 0.1, 0.06, 0.0, 0.17, 0.0, 0.11, 0.02, 0.07, 0.05, 0.02, 0.03, 0.07, 0.03, 0.01, 0.0, 0.02, 0.35, 0.12, 0.42, 0.13, 0.0, 0.0, 0.42, 0.22, 0.17, 0.07, 0.1, 0.19, 0.0, 0.0, 0.02, 0.01, 0.0, 0.0], "other_optical_frequencies_cm-1": [], "highest_polar_longitudinal_frequency_cm-1": 672}, "ground_state": {"method": "r²SCAN", "program": "dft", "energy_above_hull_meV_per_atom": 15, "magnetic_order": "ferromagnetic", "kind_of_order_is_decided_in_this_method": false}, "notes_on_the_results": {"notes": ["Of the 10.1 that the ions add to the mean permittivity, 1.14 comes from the vibration at 143 cm⁻¹ (kinetic energy 43% Ca, 23% O, 21% Pt and 13% Cu), 0.98 from that at 204 cm⁻¹ (71% Ca and 16% O) and 0.93 from that at 218 cm⁻¹ (66% Ca and 23% O). The lowest vibration that adds 0.1 or more is at 104 cm⁻¹ (37% Ca, 26% O, 21% Cu and 16% Pt), and adds 0.27. The polar vibrations' mean frequency, weighted by what each adds and taken over inverse squares, is 183 cm⁻¹.", "The lowest optical vibration's kinetic energy is 37% Ca, 26% O, 21% Cu and 16% Pt, and the highest one's 100% O.", "Where the gap without exact exchange is narrow or closed, as it is here, HSE06's electronic permittivity can be far off.", "For comparison, the crystal was relaxed again and calculated wholly in PBEsol, with a U of 7 eV on Cu. Its volume there is 1.5% smaller. Its gap on the k-mesh is then 0.77 eV. That gives a mean electronic permittivity of 5.13 and a static one of 16.1, with the lowest vibration at 100 cm⁻¹. That relaxation, and any run in PBEsol with phonons or Berry phases, count in this record's times, but not in its values.", "The remaining notes are on the crystal's structure and ground state.", "The magnetic order is undecided, since the lowest states are too close to rank with confidence.", "The gap depends on the order: in r²SCAN and on the same k-points, another state, with opposed spins and no net moment, has a gap that is 0.10 eV wider.", "Without a U, the gap in r²SCAN of a compound with moments on an open d shell can be several times too narrow."]}, "run_times": {"this_property": ["r²SCAN finite-difference Γ-point phonons with their ground state (22 atoms, 96 k-points, spin-polarised): 39 min on 16 vCPUs (AMD EPYC).", "r²SCAN single point with Berry-phase polarisation, 67 runs (22 atoms, 6×6×6 k-mesh, spin-polarised): 2.0 to 7.1 min each on 16 vCPUs, summing to 5.0 h.", "HSE06 single point (22 atoms, 32 k-points, spin-polarised): 93 s on 16 vCPUs (AMD EPYC).", "HSE06 DFPT permittivity and Born charges with their ground state (22 atoms, 32 k-points, spin-polarised): 24 min on 32 vCPUs (AMD EPYC).", "PBEsol+U single point, 4 runs (22 atoms, spin-polarised): from 15 s (16 k-points, light settings) to 31 s (32 k-points) on 4 vCPUs (AMD EPYC), summing to 91 s.", "PBEsol+U single point (22 atoms, 128 k-points, spin-polarised): 52 s on 16 vCPUs (AMD EPYC).", "PBEsol+U search for the lowest filling of the orbitals, 2 runs (22 atoms, 12 k-points, spin-polarised, light settings): 15 to 18 s each on 4 vCPUs (AMD EPYC).", "PBEsol+U relaxation (22 atoms, 80 k-points, spin-polarised, 5 steps): 43 s on 16 vCPUs (AMD EPYC).", "PBEsol+U single point with band energies, 2 runs (22 atoms, 128 k-points, spin-polarised): 36 s (bands at 13 k-points) and 1.9 min (bands at 140 k-points) on 16 vCPUs (AMD EPYC).", "PBEsol+U DFPT Γ-point phonons, permittivity and Born charges with their ground state (22 atoms, 128 k-points, 128-point k-mesh for the field's response in a reduced basis, spin-polarised): 1.7 h on 16 vCPUs (AMD EPYC).", "Together these used 132 vCPU-hours."]}}